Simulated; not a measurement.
{"series": "Sc(cyclo[C(CH2)CHCHCHCH])* → Sc* + cyclo[C(CH2)CHCHCHCH]*, on the clean faces of conductors", "what_changes": "the face", "about": "These values are gathered from the members' own records, and the series may have further members that aren't given here. A pair of members is compared in the methods that have both. The methods disagree on it if two put it in opposite orders, each by more than any stated margin, and it's otherwise too close to tell if one is within that margin. Signs are counted likewise. A percentage is null where the mean size is within the margin. Agreement between methods doesn't show that they're right.", "quantities": [{"quantity": "the reaction's energy, in eV", "methods_and_checks": ["Plane-wave PAW DFT. rev-vdW-DF2 made the structures and vibrations, from starts that learned potentials proposed, and r²SCAN+rVV10, optB88-vdW and RPBE are single points on those structures. optB88-vdW is close kin to rev-vdW-DF2, so their agreement shows little, and RPBE has no dispersion, so it binds large fragments too weakly. A star marks what is adsorbed. Each fragment is alone in its cell on a clean face, where a film that grows is crowded and rough. Energies are electronic, with no zero-point energy unless they say so. Against 9 binding energies of H, O and small molecules on Ru, Rh and Ir, derived from measurements, the mean absolute error was 0.33 eV (29% of the mean size) in rev-vdW-DF2, 0.49 (43%) in r²SCAN+rVV10, 0.33 (29%) in optB88-vdW and 0.29 (25%) in RPBE. In rev-vdW-DF2, all of them were too strong. RPBE's error is mostly that of NH₃ and two alkanes, which it binds too weakly or not at all. In rev-vdW-DF2, 7 differences between them of over 0.2 eV (0.61 on average) were 25% off, and 100% had the right sign. So rev-vdW-DF2 missed our pass mark (0.2 eV and 25%, with differences under 50% off and 85% right in sign). Trends between faces are barely tested. No measured case had a halogen, a precursor or a large ligand, or was on Mo or a compound. In all 26 whole reactions that were checked against tabulated enthalpies (of metal halides, carbonyls and RuO₄), all four methods put the way from the gaseous precursor to the film too far uphill, by a mean 1.6 to 1.9 eV a molecule (47% to 57% of the mean size). Their spread doesn't show this error, and how it's shared among the steps is unknown."], "members": [{"member": "Al₃Sc(111)", "rev-vdW-DF2": 1.16, "r²SCAN+rVV10": 1.39, "optB88-vdW": 1.19, "RPBE": 1.44}, {"member": "ScSi(010)", "rev-vdW-DF2": 1.08, "r²SCAN+rVV10": 1.26, "optB88-vdW": 1.01, "RPBE": 1.17}], "agreement": {"margin": 0.05, "all methods but RPBE": {"on_each_member's_sign": {"agree": 2, "disagree": 0}, "on_each_pair's_order": {"agree": 1, "disagree": 0}}, "all methods": {"on_each_member's_sign": {"agree": 2, "disagree": 0}, "on_each_pair's_order": {"agree": 1, "disagree": 0}}, "r²SCAN+rVV10 against rev-vdW-DF2": {"on_each_member's_sign": {"agree": 2, "disagree": 0}, "on_each_pair's_order": {"agree": 1, "disagree": 0}, "mean_difference": 0.205, "mean_absolute_difference_as_percent_of_the_mean_size": 18.3, "mean_absolute_difference_in_changes_between_members_as_percent_of_their_mean_size": 62.5}, "optB88-vdW against rev-vdW-DF2": {"on_each_member's_sign": {"agree": 2, "disagree": 0}, "on_each_pair's_order": {"agree": 1, "disagree": 0}, "mean_difference": -0.02, "mean_absolute_difference_as_percent_of_the_mean_size": 4.5, "mean_absolute_difference_in_changes_between_members_as_percent_of_their_mean_size": 125.0}, "RPBE against rev-vdW-DF2": {"on_each_member's_sign": {"agree": 2, "disagree": 0}, "on_each_pair's_order": {"agree": 1, "disagree": 0}, "mean_difference": 0.185, "mean_absolute_difference_as_percent_of_the_mean_size": 16.5, "mean_absolute_difference_in_changes_between_members_as_percent_of_their_mean_size": 237.5}}}, {"quantity": "the barrier, as the rise from the reactants to the highest of them, the top and the products, in eV", "methods_and_checks": ["Plane-wave PAW DFT. rev-vdW-DF2 made the structures and vibrations, from starts that learned potentials proposed, and r²SCAN+rVV10, optB88-vdW and RPBE are single points on those structures. optB88-vdW is close kin to rev-vdW-DF2, so their agreement shows little, and RPBE has no dispersion, so it binds large fragments too weakly. A star marks what is adsorbed. Each fragment is alone in its cell on a clean face, where a film that grows is crowded and rough. Energies are electronic, with no zero-point energy unless they say so. Against 15 barriers of small molecules on Ru, Rh, Ir and NiAl, derived from measurements (three are those of functionals that match molecular beams, one of them RPBE), the mean absolute error was 0.41 eV (46% of the mean size) in rev-vdW-DF2, 0.50 (55%) in r²SCAN+rVV10, 0.35 (39%) in optB88-vdW and 0.16 (18%) in RPBE. On average rev-vdW-DF2 put the 7 from the gas 0.56 eV (77%) too low, the 5 splittings on the surface 0.29 eV (31%) too low and the 3 recombinations 0.28 eV (22%) too high. In rev-vdW-DF2, 29 differences between them of over 0.2 eV (0.87 on average) were 58% off, and 86% had the right sign. So rev-vdW-DF2 missed our pass mark (0.2 eV and 25%, with differences under 50% off and 85% right in sign). RPBE met it. Trends between faces are barely tested. No measured case had a halogen, a precursor or a large ligand, or was on Mo or a silicide. In all 26 whole reactions that were checked against tabulated enthalpies (of metal halides, carbonyls and RuO₄), all four methods put the way from the gaseous precursor to the film too far uphill, by a mean 1.6 to 1.9 eV a molecule (47% to 57% of the mean size). Their spread doesn't show this error, and how it's shared among the steps is unknown."], "members": [{"member": "Al₃Sc(111)", "rev-vdW-DF2": 1.93, "r²SCAN+rVV10": 2.31, "optB88-vdW": 1.94, "RPBE": 2.21}, {"member": "ScSi(010)", "rev-vdW-DF2": 1.56, "r²SCAN+rVV10": 1.81, "optB88-vdW": 1.49, "RPBE": 1.88}], "agreement": {"margin": 0.05, "all methods but RPBE": {"on_each_member's_sign": {"agree": 2, "disagree": 0}, "on_each_pair's_order": {"agree": 1, "disagree": 0}}, "all methods": {"on_each_member's_sign": {"agree": 2, "disagree": 0}, "on_each_pair's_order": {"agree": 1, "disagree": 0}}, "r²SCAN+rVV10 against rev-vdW-DF2": {"on_each_member's_sign": {"agree": 2, "disagree": 0}, "on_each_pair's_order": {"agree": 1, "disagree": 0}, "mean_difference": 0.315, "mean_absolute_difference_as_percent_of_the_mean_size": 18.1, "mean_absolute_difference_in_changes_between_members_as_percent_of_their_mean_size": 35.1}, "optB88-vdW against rev-vdW-DF2": {"on_each_member's_sign": {"agree": 2, "disagree": 0}, "on_each_pair's_order": {"agree": 1, "disagree": 0}, "mean_difference": -0.03, "mean_absolute_difference_as_percent_of_the_mean_size": 2.3, "mean_absolute_difference_in_changes_between_members_as_percent_of_their_mean_size": 21.6}, "RPBE against rev-vdW-DF2": {"on_each_member's_sign": {"agree": 2, "disagree": 0}, "on_each_pair's_order": {"agree": 1, "disagree": 0}, "mean_difference": 0.3, "mean_absolute_difference_as_percent_of_the_mean_size": 17.2, "mean_absolute_difference_in_changes_between_members_as_percent_of_their_mean_size": 10.8}}}]}